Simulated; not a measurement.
{"formula": "C4H4Mo2N2O6", "space_group": "Pbca", "property": "effective masses", "method": {"name": "r²SCAN+rVV10 without spin–orbit coupling or phonons, as the bare bands' conductivity masses, averaged over each edge's carriers at 300 K", "program": "The DFT code and BoltzTraP2 26.3.1", "known_error": "In our tests against HSE06 with spin–orbit coupling, r²SCAN's mean masses were 8% off for the electrons of 12 semiconductors and 13% off for the holes of nine, which were mostly too light."}, "notes": ["A carrier's mass is the harmonic mean over directions.", "The distance to the next band is the least at one k-point, among the states within 0.1 eV of the edge.", "Values are capped at 50 mₑ. A heavier mass is only rough, and the interpolation's noise can make it far too light.", "The remaining notes are on the crystal's structure and ground state.", "The gap in r²SCAN+rVV10 is typically 20 to 30% too narrow, by our tests."], "structure": {"cell": {"a": 7.395, "b": 13.914, "c": 7.64}, "sites": [["Mo", "8c", 0.0527, 0.2265, 0.034], ["C", "8c", 0.0905, 0.5518, 0.8813], ["C", "8c", 0.1216, 0.0459, 0.4011], ["O", "8c", 0.0436, 0.2473, 0.2629], ["O", "8c", 0.0556, 0.1049, 0.0187], ["O", "8c", 0.2052, 0.7454, 0.4999], ["N", "8c", 0.0306, 0.0974, 0.5192], ["H", "8c", 0.1633, 0.594, 0.7852], ["H", "8c", 0.2211, 0.0831, 0.3224]], "relaxed_in": "r²SCAN+rVV10", "starting_structure": "a measured one from the Crystallography Open Database"}, "values": {"electron_mass_mₑ": 0.49, "electron_masses_by_direction_mₑ": {"along a": 0.26, "along c": 0.45, "along b": "over 50"}, "electron_density_of_states_mass_mₑ": 1.5, "effective_density_of_conduction_states_at_300_K_per_cm3": 4.7e+19, "conduction_bottom_at": "Γ", "distance_to_the_next_conduction_band_eV": 0.0, "hole_mass_mₑ": 1.5, "hole_masses_by_direction_mₑ": {"along c": 0.78, "along a": 1.3, "along b": "over 50"}, "hole_density_of_states_mass_mₑ": 3.4, "effective_density_of_valence_states_at_300_K_per_cm3": 1.5e+20, "valence_top_at": "Γ", "distance_to_the_next_valence_band_eV": 0.0}, "ground_state": {"method": "r²SCAN+rVV10", "program": "dft", "energy_above_hull_meV_per_atom": 180, "magnetic_order": "none"}, "notes_on_the_results": {"notes": ["Electrons, whose edge lies at Γ: 0.26 mₑ along a, 0.45 along c and 1400 along b, with a harmonic mean of 0.49. Their density-of-states mass, with all bands and valleys, is 1.53 mₑ. Two bands meet at the edge, to within 5 meV.", "Holes, whose edge lies at Γ: 0.78 mₑ along c, 1.33 along a and 21000 along b, with a harmonic mean of 1.48. Their density-of-states mass, with all bands and valleys, is 3.35 mₑ. Two bands meet at the edge, to within 5 meV."]}, "run_times": {"this_property": ["r²SCAN+rVV10 single point with band energies, 6 runs (72 atoms, 18 k-points): from 20 s (bands at 22 k-points) to 1.9 min (bands at 320 k-points) on 16 vCPUs (AMD EPYC), summing to 7.1 min.", "BoltzTraP2, band interpolation and Boltzmann transport (72 atoms, 4 bands, 486 irreducible k-points): 6 s on 4 vCPUs (AMD EPYC).", "Together these used 1.9 vCPU-hours."]}}